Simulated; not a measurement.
{"formula": "BiHfZrO6", "space_group": "Cmm2", "property": "relaxed structure and formation energy", "method": {"name": "r²SCAN", "program": "dft", "known_error": "On oxides and halides in our tests, it missed measured formation enthalpies by 0.07 eV per atom and volumes by 1% on average. Its competing phases and elements may have used any of our builds. Put on one zero, their energies agreed within 0.13 meV per atom in nine of ten, but about one magnetic run in fifty ended in another state."}, "notes": ["A learned potential took the relaxation's first steps, and DFT finished it. No distortion of lower symmetry was looked for, except any that an order of spins or orbitals brings, so the crystal may be unstable against one.", "The values with spin–orbit coupling rest on a further run, with no atom moved. All the others leave it out. In our tests on four compounds of Pb, formation energies lay 0.12 eV per atom below measured enthalpies on average without the coupling, and 0.03 below with it.", "The hull is built from a list of measured and predicted phases of these elements, in the same method. Most of those were relaxed by a learned potential and then loosely by DFT, which in a few left the potential's cell as it was.", "In our tests the cohesive energies of 22 transition metals missed by 0.4 eV per atom on average, and a compound carries its elements' errors in proportion.", "Without spin–orbit coupling, which lowers free atoms of Tl, Pb, Bi and Po, the cohesive energy is too high.", "A label such as Bi1 counts that element's sites, in the structure's order.", "Our list of phases has no other structure of this formula, so none was compared."], "caution": "Some of these results are doubtful; see the notes after them.", "structure": {"cell": {"a": 6.924, "b": 7.049, "c": 9.979}, "sites": [["Bi", "2a", 0, 0, 0], ["Bi", "2b", 0, 0.5, 0.4992], ["Hf", "2a", 0, 0, 0.3345], ["Hf", "2b", 0, 0.5, 0.8337], ["Zr", "2a", 0, 0, 0.6664], ["Zr", "2b", 0, 0.5, 0.1636], ["O", "4d", 0.1936, 0, 0.4989], ["O", "4d", 0.2033, 0, 0.1883], ["O", "4d", 0.2042, 0, 0.8124], ["O", "4e", 0, 0.3028, 0.338], ["O", "4e", 0, 0.3055, 0.6625], ["O", "4e", 0, 0.3228, 0.9977]], "relaxed_in": "r²SCAN", "before_relaxation": {"source": "a calculated one from the Alexandria database", "space_group": "Cmm2", "cell": {"a": 7.006, "b": 7.13, "c": 10.049}, "sites": [["Bi", "2a", 0, 0, 0], ["Bi", "2b", 0, 0.5, 0.4986], ["Hf", "2a", 0, 0, 0.3337], ["Hf", "2b", 0, 0.5, 0.8337], ["Zr", "2a", 0, 0, 0.6672], ["Zr", "2b", 0, 0.5, 0.1626], ["O", "4d", 0.1908, 0, 0.4976], ["O", "4d", 0.2024, 0, 0.188], ["O", "4d", 0.2055, 0, 0.8131], ["O", "4e", 0, 0.301, 0.3354], ["O", "4e", 0, 0.3056, 0.6649], ["O", "4e", 0, 0.3228, 0.9962]]}}, "values": {"formation_energy_eV_per_atom": -2.794, "energy_above_hull_meV_per_atom": 87, "cohesive_energy_eV_per_atom": 6.28, "band_gap_eV": 0.66, "gap_is_direct": false, "least_direct_gap_eV": 1.0, "density_g_per_cm3": 7.84, "volume_Å3_per_atom": 13.53, "magnetic_order": "none", "formation_energy_with_spin_orbit_eV_per_atom": -2.736, "band_gap_with_spin_orbit_eV": 0.66, "least_direct_gap_with_spin_orbit_eV": 0.99, "dimensions_of_bonding": 3, "is_polar": true, "nearest_neighbours_Å": {"Hf–O": 2.03, "Zr–O": 2.03, "Bi–O": 2.12}, "neighbours": {"Bi1": "6 O (2 at 2.28 and 4 at 2.35 Å) [BiO₆ octahedron, angles 74 to 106°]", "Bi2": "6 O (2 at 2.12 and 4 at 2.13 Å) [BiO₆ octahedron, angles 80 to 99°]", "Hf1 and Hf2": "6 O at 2.03 to 2.19 Å [HfO₆ octahedron, angles 75 to 104°]", "Zr1 and Zr2": "6 O at 2.03 to 2.23 Å [ZrO₆ octahedron, angles 74 to 104°]", "O1, O2, O3, O4, O5 and O6": "1 Hf at 2.03 to 2.19 Å, 1 Bi at 2.12 to 2.35 Å and 1 Zr at 2.03 to 2.23 Å"}, "shortest_distances_of_other_pairs_Å": {"Hf–Zr": 3.29, "Bi–Zr": 3.33, "Bi–Hf": 3.34}, "lowest_mixture_of_other_formulas": [{"formula": "BiO2", "space_group": "C2/c", "share_of_atoms": 0.333, "formation_energy_eV_per_atom": -1.1, "structure_is_from": "the Materials Project"}, {"formula": "HfO2", "space_group": "P2_1/c", "share_of_atoms": 0.333, "formation_energy_eV_per_atom": -3.802, "structure_is_from": "the Materials Project"}, {"formula": "ZrO2", "space_group": "P2_1/c", "share_of_atoms": 0.333, "formation_energy_eV_per_atom": -3.742, "structure_is_from": "the Materials Project"}], "energy_above_that_mixture_meV_per_atom": 87}, "notes_on_the_results": {"notes": ["With a gap as narrow as this crystal's, r²SCAN can put the wrong valley lowest, as it does in Ge.", "Through its 6 O, each Bi shares edges with 1 Hf and 1 Zr, and corners with 4 Hf and 4 Zr. Through its 6 O, each Hf shares edges with 1 Bi and 1 Zr, and corners with 4 Bi and 4 Zr. Through its 6 O, each Zr shares edges with 1 Bi and 1 Hf, and corners with 4 Bi and 4 Hf.", "The formation energy is relative to rhombohedral Bi, hcp Hf, ω-Zr (lower in r²SCAN than its usual form) and O₂ molecules.", "No lower state came from starting with parallel or opposed spins.", "The band gap is indirect, from a point near k = (0, 0.52, 0.5) to the zone-boundary point k = (0, 1, 0). The least direct gap lies at a point near k = (0, 0.54, 0.5). Here k is in the reciprocal axes of the conventional cell.", "At its size, the gap in r²SCAN is typically 20 to 40% too narrow, by our tests, and can be under half the real one."]}, "run_times": {"relaxation_and_ground_state": ["The learned potential PET-MAD, first guess at the structure, which DFT may not use (18 atoms): 14 s on 4 vCPUs (AMD EPYC).", "r²SCAN single point, 4 runs (18 atoms, 48 k-points): from 17 s (light settings) to 39 s (spin-polarised) on 4 vCPUs, summing to 1.8 min.", "r²SCAN single point (18 atoms, 256 k-points): 14 s on 16 vCPUs (AMD EPYC).", "r²SCAN relaxation, 2 runs (18 atoms): 14 s (180 k-points, 2 steps) and 24 s (72 k-points, 12 steps) on 16 vCPUs (AMD EPYC).", "r²SCAN single point with band energies, 2 runs (18 atoms, 100 k-points): 14 s (bands at 53 k-points) and 22 s (bands at 123 k-points) on 16 vCPUs (AMD EPYC).", "r²SCAN single point with band energies (18 atoms, 100 k-points, bands at 11 k-points): 40 s on 4 vCPUs (Intel Xeon).", "r²SCAN+SOC single point with band energies (18 atoms, 48 k-points, bands at 11 k-points): 27 s on 16 vCPUs (AMD EPYC).", "Together these used 41 vCPU-minutes."]}}